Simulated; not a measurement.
{"formula": "FeSbO4", "space_group": "Cmmm", "property": "lattice thermal conductivity", "of": {"temperature_K": 300}, "method": {"name": "the phonons' Boltzmann equation with three-phonon, four-phonon and isotope scattering but none by spins, and wave-like tunnelling between branches, on forces from r²SCAN+U", "program": "The DFT code, phono3py 4.13 and FourPhonon 1.3, with our own scripts for the force constants", "known_error": "In our test of r²SCAN near 300 K on 44 crystals that are bonded in three dimensions, it lay typically 13% above single crystals' measured values and 50% above polycrystals', and one in ten was off by a factor of 2. None of those was a metal or a magnet, or held hydrogen."}, "notes": ["The conductivity is a mean over directions, for the perfect lattice as it is at 0 K, whether or not that survives to this temperature.", "The force constants were fitted to the forces in 76 randomly displaced supercells, with Born charges found by perturbation theory with PBEsol+U, on the crystal as relaxed in that, with a U of 3.5 eV on Fe.", "The strongest bonds set the cubic forces' share, which says little of a loosely held atom.", "The carriers' medians are weighted by the heat that each mode carries, and that of the free path needn't be the product of the other two. These medians follow whichever modes still carry the heat, so more scattering can raise them.", "The carriers' speed along a direction is only its part that way, and the figures that name no direction are of the mean.", "Branches are counted from the lowest at each wavevector.", "The phonons' mesh has 2,142 wavevectors, and a listed mode's share of the heat is that of all its equivalent wavevectors together. The modes nearest Γ also stand for the longer waves that the mesh misses, so their shares, and those of the lowest frequencies, depend on the mesh.", "Tunnelling between branches is in the conductivity, and is left out of the shares of the heat and of the medians.", "The grains' walls are taken to scatter every phonon. The values by axis within one grain include tunnelling.", "The crystal is taken as perfectly ordered, and any mixing of its elements on one kind of site, as in a solid solution, would usually lower the conductivity, and greatly if their masses differ widely.", "An element's sites are numbered in the order in which the structure lists them.", "The heat capacity and the diffusivity too are the vibrations' alone.", "Wavevectors q are in the reciprocal axes of the conventional cell.", "The values leave out spin–orbit coupling.", "The remaining notes are on the crystal's structure and ground state.", "In our tests on oxides, the gap in r²SCAN with a U missed measured ones by 0.5 eV on average, and was about as often too wide as too narrow.", "r²SCAN+U can choose the wrong magnetic order, or give one to a crystal that really has none."], "values": {"conductivity_W_per_m_K": 29, "conductivity_by_axis_W_per_m_K": {"a": 27, "b": 19, "c": 42}, "isotopically_pure_conductivity_W_per_m_K": 30, "conductivity_in_100_nm_grains_W_per_m_K": 17, "conductivity_by_axis_within_one_100_nm_grain_W_per_m_K": {"a": 14, "b": 11, "c": 25}, "frequency_below_which_heat_is_carried_in_100_nm_grains_cm-1": {"50%": 143, "90%": 317}, "percent_of_heat_by_the_lowest_three_branches_in_100_nm_grains": 63, "lattice_thermal_diffusivity_mm2_per_s": 11, "isochoric_heat_capacity_MJ_per_m3_K": 2.74, "heat_carriers": {"median_free_path_nm": 59, "median_speed_km_per_s": 4.0, "median_lifetime_ps": 14, "percent_of_heat_capacity_that_carries_half_the_heat": 1.8}, "heat_carriers_along_the_best_direction": {"median_speed_km_per_s": 3.5, "median_lifetime_ps": 11, "percent_of_heat_capacity_that_carries_half_the_heat": 1.4}, "heat_carriers_along_the_worst_direction": {"median_speed_km_per_s": 2.7, "median_lifetime_ps": 14, "percent_of_heat_capacity_that_carries_half_the_heat": 1.0}, "frequency_below_which_heat_is_carried_cm-1": {"50%": 108, "90%": 271}, "percent_of_heat_by_frequency_cm-1": {"0 to 50": 16, "50 to 100": 30, "100 to 150": 24, "150 to 200": 12, "200 to 250": 6, "250 to 300": 5, "300 to 350": 4, "over 350": 4}, "percent_of_heat_by_branch": {"1": 28, "2": 23, "3": 26, "4": 6, "5": 5, "6": 2, "7 to 18": 10}, "modes_that_carry_the_most_heat": [{"branch": 3, "at": "q = (0, 0, 1/17)", "equivalent_wavevectors": 2, "frequency_cm-1": 55, "speed_km_per_s": 8.6, "lifetime_ps": 130, "percent_of_heat": 3.5}, {"branch": 2, "at": "q = (1/9, 0, 1/17)", "equivalent_wavevectors": 4, "frequency_cm-1": 44, "speed_km_per_s": 5.0, "lifetime_ps": 120, "percent_of_heat": 1.7}, {"branch": 3, "at": "q = (1/9, 1/7, 1/17)", "equivalent_wavevectors": 8, "frequency_cm-1": 81, "speed_km_per_s": 7.4, "lifetime_ps": 27, "percent_of_heat": 1.7}, {"branch": 1, "at": "q = (1/9, 0, 1/17)", "equivalent_wavevectors": 4, "frequency_cm-1": 30, "speed_km_per_s": 3.8, "lifetime_ps": 190, "percent_of_heat": 1.6}, {"branch": 2, "at": "q = (0, 1/7, 0)", "equivalent_wavevectors": 2, "frequency_cm-1": 29, "speed_km_per_s": 4.0, "lifetime_ps": 240, "percent_of_heat": 1.6}, {"branch": 1, "at": "q = (0, 0, 1/17)", "equivalent_wavevectors": 2, "frequency_cm-1": 26, "speed_km_per_s": 4.0, "lifetime_ps": 270, "percent_of_heat": 1.6}, {"branch": 3, "at": "q = (1/9, 0, 0)", "equivalent_wavevectors": 2, "frequency_cm-1": 52, "speed_km_per_s": 8.8, "lifetime_ps": 61, "percent_of_heat": 1.5}, {"branch": 3, "at": "q = (1/9, 0, 1/17)", "equivalent_wavevectors": 4, "frequency_cm-1": 71, "speed_km_per_s": 8.1, "lifetime_ps": 37, "percent_of_heat": 1.4}], "heat_capacity_weighted_anharmonic_linewidth_percent_of_frequency": 0.98, "cubic_forces_at_classical_thermal_displacements_percent_of_harmonic": 13, "four_phonon_percent_of_heat_carrying_phonons_scattering": 4, "tunnelling_percent_of_conductivity": 1}, "structure": {"cell": {"a": 6.452, "b": 6.693, "c": 3.091}, "sites": [["Fe", "2a", 0, 0, 0], ["Sb", "2c", 0.5, 0, 0.5], ["O", "4h", 0.1968, 0, 0.5], ["O", "4i", 0, 0.3075, 0]], "relaxed_in": "r²SCAN+U (U = 2.5 eV on Fe)", "starting_structure": "a calculated one from the Materials Project"}, "ground_state": {"method": "r²SCAN+U", "program": "dft", "energy_above_hull_meV_per_atom": 0, "magnetic_order": "antiferromagnetic"}, "notes_on_the_results": {"notes": ["The forces are those of the antiferromagnetic state that was calculated, at 0 K. Its spins then have less symmetry than the crystal, so the fit averages the force constants over their domains, and misses the harmonic forces by 0.9%. Heat that the spins carry is left out, and so is their scattering of phonons. That scattering would lower the lattice's part, above all where the spins are disordered. In our test at 300 K, MnF₂, MnO and MnTe, and NiO and Fe₂O₃ with a U, came out at 0.7 to 1.4 times their measured conductivities, but Cr₂O₃ at 3.4 times.", "The conductivity would be 4% higher without four-phonon scattering, and 1% higher in the relaxation-time approximation.", "Our own correction for the longest sound waves, which phono3py's mesh samples poorly, gives 10% of the conductivity.", "By the fitted force constants, the lowest optical mode at Γ is 133 cm⁻¹, with 100% of its kinetic energy on O (53% on O1 and 47% on O2); and the lowest mode of the waves that double the cell, at the zone-boundary point q = (1, 0, 0), is 90 cm⁻¹, moving the atoms mostly along a, with 57% of its kinetic energy on Sb, 27% on Fe and 16% on O (11% on O1). A mode can be low because its atoms are heavy, so these shares needn't show which atom is held most loosely.", "A separate calculation of its harmonic spectrum, by frozen waves, found no imaginary mode at its own wavevectors."]}, "run_times": {"this_property": ["Drawing of randomly displaced supercells: 2 s on 4 vCPUs (AMD EPYC).", "r²SCAN+U single point, 64 runs (spin-polarised): from 8 s (36 atoms, 12 k-points) to 32 s (60 atoms, 2×2×2 k-mesh) on 16 vCPUs, summing to 18 min.", "r²SCAN+U single point, 15 runs (spin-polarised): from 13 s (36 atoms, 2×2×2 k-mesh) to 83 s (48 atoms, 12 k-points) on 4 vCPUs, summing to 7.0 min.", "r²SCAN+U single point (60 atoms, 12 k-points, spin-polarised): 3 s on one H100 GPU.", "PBEsol+U single point, 2 runs (12 atoms, spin-polarised): 9 s (64 k-points) and 12 s (288 k-points) on 4 vCPUs.", "PBEsol+U relaxation (12 atoms, 64 k-points, spin-polarised, 6 steps): 7 s on 4 vCPUs (AMD EPYC 9R45).", "PBEsol+U single point with band energies (12 atoms, 288 k-points, bands at 133 k-points, spin-polarised): 12 s on 16 vCPUs (AMD EPYC).", "PBEsol+U single point with band energies (12 atoms, 288 k-points, bands at 13 k-points, spin-polarised): 14 s on 4 vCPUs (Intel Xeon 6975P-C).", "PBEsol+U DFPT permittivity and Born charges with their ground state (12 atoms, 120 k-points, 480-point k-mesh for the field's response in a reduced basis, 800-point k-mesh for the sum of the electric susceptibility, spin-polarised): 5.7 min on 16 vCPUs (Intel Xeon).", "phono3py and FourPhonon, phonon Boltzmann transport with three-phonon scattering and randomly sampled four-phonon processes, after a fit of force constants to given forces (6 atoms, 2,142 three-phonon q-points): 4.8 min on 16 vCPUs (Intel Xeon).", "Together these used 8.2 vCPU-hours and 3 s of an H100."]}}